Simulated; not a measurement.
{"formula": "Sr2Bi2O2S3", "space_group": "C2/m", "property": "Seebeck coefficient against doping and temperature", "of": {"carriers": "holes"}, "method": {"name": "Boltzmann equation at a constant relaxation time, on r²SCAN's bands with spin–orbit coupling", "program": "The DFT code and BoltzTraP2 26.3.1", "known_error": "In our only tests with gaps over 1 eV in r²SCAN, on three oxides and TiCoSb, whose gaps reach 2.2 eV, it fell short of all 14 measured coefficients, typically by a third."}, "notes": ["BoltzTraP2 interpolated the bands from 437 k-points that symmetry leaves distinct, and misses further points near the edges by about 1 meV.", "Each mass is that of one parabolic band with as many holes and the same conductivity or Seebeck coefficient.", "The values without an axis are for grains of all orientations side by side. In so low a symmetry the axes are the conductivity's principal ones, which are found anew at each doping and temperature.", "While one sign of carrier conducts, the coefficient depends on how the relaxation time changes with energy, and not on its length. The second set of values has scattering in proportion to the density of states, which in doped crystals missed measurements by more, nearly always falling short, and sometimes had the wrong sign.", "Doping only moves the Fermi level in the static crystal's bands, which is crude at 10²¹ per cm³. Phonon drag and polarons are left out, and whether the crystal can be so doped or so heated isn't calculated.", "The remaining notes are on the crystal's structure and ground state.", "Without spin–orbit coupling, the gap in r²SCAN of a compound of Pb, Bi or Po can be far wider than the real one, as it is in PbTe and Bi₂Te₃.", "With spin–orbit coupling a gap in r²SCAN is usually too narrow, so it needn't be nearer the real one than the gap without."], "values": {"net_doping_per_cm3": [1e+18, 1e+19, 1e+20, 1e+21], "seebeck_coefficient_microvolt_per_K": {"300 K": [446, 254, 109, 41], "600 K": [568, 373, 199, 76], "900 K": [641, 445, 258, 102]}, "seebeck_coefficient_with_scattering_by_density_of_states_microvolt_per_K": {"300 K": [387, 197, 45, 11], "600 K": [479, 283, 108, 30], "900 K": [543, 347, 162, 48]}, "seebeck_coefficient_by_axis_microvolt_per_K": {"best conducting": {"300 K": [441, 249, 104, 41], "600 K": [560, 365, 192, 76], "900 K": [636, 439, 253, 103]}, "second": {"300 K": [458, 266, 119, 41], "600 K": [583, 387, 209, 76], "900 K": [648, 455, 265, 102]}, "third": {"300 K": [441, 249, 108, 43], "600 K": [566, 371, 199, 76], "900 K": [642, 445, 258, 101]}}, "conductivity_over_relaxation_time_1e18_per_ohm_m_s": {"300 K": [0.052, 0.52, 4.9, 41], "600 K": [0.049, 0.49, 4.7, 39], "900 K": [0.045, 0.45, 4.4, 36]}, "conductivity_over_relaxation_time_by_axis_1e18_per_ohm_m_s": {"best conducting": {"300 K": [0.094, 0.93, 8.5, 64], "600 K": [0.084, 0.84, 7.9, 61], "900 K": [0.075, 0.75, 7.2, 58]}, "second": {"300 K": [0.045, 0.45, 4.8, 45], "600 K": [0.047, 0.47, 4.8, 43], "900 K": [0.046, 0.46, 4.6, 40]}, "third": {"300 K": [0.017, 0.17, 1.6, 13], "600 K": [0.016, 0.16, 1.5, 13], "900 K": [0.014, 0.14, 1.4, 12]}}, "undoped_seebeck_coefficient_microvolt_per_K": {"900 K": 134}, "undoped_seebeck_coefficient_with_scattering_by_density_of_states_microvolt_per_K": {"900 K": 409}, "undoped_seebeck_coefficient_by_axis_microvolt_per_K": {"best conducting": {"900 K": -328}, "second": {"900 K": 781}, "third": {"900 K": 794}}, "undoped_conductivity_over_relaxation_time_1e18_per_ohm_m_s": {"900 K": 0.0026}, "undoped_conductivity_over_relaxation_time_by_axis_1e18_per_ohm_m_s": {"best conducting": {"900 K": 0.0045}, "second": {"900 K": 0.0027}, "third": {"900 K": 0.00051}}, "undoped_carriers_of_each_sign_per_cm3": {"900 K": 3.3e+16}, "fermi_level_below_the_valence_band_top_eV": {"300 K": [-0.07, 0.0, 0.1, 0.32], "600 K": [-0.2, -0.08, 0.07, 0.31], "900 K": [-0.36, -0.18, 0.01, 0.29]}, "conductivity_mass_in_electron_masses": {"300 K": [0.54, 0.55, 0.57, 0.69], "600 K": [0.58, 0.58, 0.6, 0.72], "900 K": [0.63, 0.63, 0.64, 0.77]}, "seebeck_mass_in_electron_masses": {"300 K": [0.69, 0.7, 0.86, 1.4], "600 K": [0.89, 0.91, 1.0, 1.3], "900 K": [1.1, 1.1, 1.1, 1.2]}, "highest_power_factor_over_relaxation_time_1e10_W_per_m_K2_s": {"300 K": 8.4, "600 K": 26, "900 K": 43}, "doping_at_that_power_factor_per_cm3": {"300 K": 4e+20, "600 K": 5e+20, "900 K": 5e+20}, "seebeck_coefficient_at_that_power_factor_microvolt_per_K": {"300 K": 68, "600 K": 111, "900 K": 143}, "with_a_coefficient_of_at_least_100_microvolt_per_K": {"highest_power_factor_over_relaxation_time_1e10_W_per_m_K2_s": {"300 K": 6.5}, "doping_at_that_power_factor_per_cm3": {"300 K": 1e+20}, "seebeck_coefficient_at_that_power_factor_microvolt_per_K": {"300 K": 100}}, "gap_of_these_bands_eV": 1.32}, "structure": {"cell": {"a": 13.143, "b": 3.981, "c": 9.514, "beta": 124.19}, "sites": [["Sr", "4i", 0.0981, 0, 0.3913], ["Bi", "4i", 0.3079, 0, 0.8642], ["O", "4i", 0.313, 0, 0.6509], ["S", "2a", 0, 0, 0], ["S", "4i", 0.3705, 0, 0.2865]], "relaxed_in": "r²SCAN", "starting_structure": "a calculated one, made by putting other elements into a structure from the Materials Project or the Crystallography Open Database and relaxing it with the learned potential PET-OMat"}, "ground_state": {"method": "r²SCAN", "program": "dft", "energy_above_hull_meV_per_atom": 0, "magnetic_order": "none"}, "notes_on_the_results": {"notes": ["The bands have a gap of 1.32 eV, against a gap of 1.79 eV without spin–orbit coupling.", "Within 0.3 eV of their top, the valence bands have maxima at the zone-boundary point k = (1, 0, 0) (one valley) and at a point near k = (0.01, 0.24, 0.49) (2 valleys, 0.13 eV lower). Here k is in the reciprocal axes of the conventional cell. Valleys with a barrier of under 15 meV between them count as one.", "The undoped values hang on the gap, and the coefficient above all on the assumption that electrons and holes have the same relaxation time. At 900 K they hold only for a perfect crystal, since a real one's defects can outnumber so few carriers. At 300 and 600 K the gap is too wide for the sums to give them.", "The highest power factor is sought among the dopings of 10¹⁷ to 10²¹ per cm³ that give the coefficient the carriers' own sign, and leave the Fermi level within 0.5 eV of the gap. At 300 K its coefficient is under 100 μV/K in size, so the carriers' own conduction of heat would leave a poor thermoelectric."]}, "run_times": {"this_property": ["r²SCAN+SOC single point with band energies, 3 runs (9 atoms, 48 k-points): from 18 s (bands at 58 k-points) to 40 s (bands at 235 k-points) on 16 vCPUs (AMD EPYC), summing to 88 s.", "BoltzTraP2, band interpolation and Boltzmann transport (9 atoms, 4 bands, 437 irreducible k-points): 4 s on 4 vCPUs (Intel Xeon).", "BoltzTraP2, band interpolation and search for valleys (9 atoms, 4 bands, 437 irreducible k-points): 3 s on 4 vCPUs (Intel Xeon).", "Together these used 24 vCPU-minutes."]}}